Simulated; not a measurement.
{"material": "amorphous Al₃₉B₂₂Ca₂₀Si₁₉ oxide", "family": "silicate glasses and oxynitrides", "design": {"base": "Al", "second": "Si", "second_percent": 19, "third": "Ca", "third_percent": 20, "fourth": "B", "fourth_percent": 22, "nitrogen": 0}, "nominal_atomic_percent": {"Al": 15.63, "B": 8.82, "Ca": 8.02, "O": 59.92, "Si": 7.62}, "method": "One cell of this glass, which learned potentials quenched from the melt and DFT then relaxed. One cell's values scatter about the glass's. Springs kept the hot anions from pairing. So fast a quench leaves more disorder than a real glass has, and the composition may really crystallise or unmix. VASP then calculated the cells in r²SCAN+rVV10 at one k-point, without spin. A learned potential proposes how the ions follow a strain or a field, and directions in which it slides are pinned. That can leave one cell's modulus a fifth too high. The moduli are Voigt's averages, an upper bound. Neighbours are counted within 1.32 times the cation's usual distance to its three nearest anions, and their means are over the cations. The mean bond length averages each kind of bond's median. The formation energy is from the elements' crystals and molecules, with no correction. The electrons' responses are plain r²SCAN's. The spectrum is of independent electrons on a finer mesh, with the empty bands raised by HSE06's shift. Tauc's line is fitted where α is 30,000 to 200,000 per cm, and no gap is given where it ends well below the cells' lowest transitions. The index is at 633 nm, from ε∞ in a finite field, with that spectrum's dispersion.", "check_against_measurements": {"summary": "Against measurements on dense films and bulk glasses of oxides and oxynitrides, this method's mean error, and its root-mean-square error in a change, were: density 1% low and 5% (45 cases); Young's modulus 18% low and 21% (29 cases); index 1% high and 3% (34 cases); dielectric constant κ 3% low and 37% (76 cases); Tauc gap 13% low and 23% (31 cases, and 1 with no value). Over amorphous materials of all sorts, they were 1% high and 2% for 50 bond lengths, and 1% high and 13% for 53 coordination numbers. No formation energy or thermal conductivity was compared.", "properties": {"density": {"bar": "met", "least_change_taken_as_resolved": "12%"}, "Young's modulus": {"bar": "missed, with an error in a change of 21% (23% among films), against a bar of 11% and 64% for predicting no change", "least_change_taken_as_resolved": "26%"}, "refractive index": {"bar": "missed, with an error in a change of 4.1% among films, against a bar of 3.5% and 19% for predicting no change", "least_change_taken_as_resolved": "7%"}, "dielectric constant κ": {"bar": "missed, with an error in a change of 37% (45% among films), against a bar of 15% and 90% for predicting no change", "least_change_taken_as_resolved": "57%"}, "Tauc gap": {"bar": "missed, with an error in a change of 23%, against a bar of 9% and 39% for predicting no change", "least_change_taken_as_resolved": "26%"}, "mean bond length": {"bar": "missed, with an error in a change of 2.7% among films, against a bar of 2% and 22% for predicting no change", "least_change_taken_as_resolved": "4%"}, "mean coordination number": {"bar": "missed, with an error in a change of 13% (15% among films), against a bar of 10% and 69% for predicting no change", "least_change_taken_as_resolved": "17%"}}}, "atoms_in_the_cell": {"Al": 15, "B": 9, "Ca": 8, "O": 58, "Si": 7}, "density_g_per_cm3": 2.784, "youngs_modulus_gpa": 96.229, "mean_coordination": 4.564, "mean_bond_length_angstrom": 1.892, "formation_energy_ev_per_atom": -3.069, "bulk_modulus_gpa": 65.57, "shear_modulus_gpa": 38.326, "failures": [], "structure_from_the_learned_potential": {"cubic_cell_side_angstrom": 10.513, "positions_angstrom": {"Al": [[4.375, 3.678, 7.641], [2.845, 6.979, 0.694], [0.749, 4.508, 6.171], [9.558, 0.523, 4.056], [0.892, 4.632, 1.407], [5.998, 6.879, 1.157], [2.111, 3.927, 3.95], [0.003, 10.074, 0.5], [1.956, 2.116, 6.778], [7.86, 0.961, 0.148], [3.097, 2.174, 1.765], [4.542, 4.478, 10.457], [3.295, 6.227, 6.846], [9.686, 8.307, 7.566], [1.717, 4.783, 8.878]], "B": [[9.176, 1.617, 1.891], [3.486, 9.922, 1.356], [4.639, 3.322, 3.555], [1.546, 10.153, 8.556], [0.218, 0.051, 6.362], [9.457, 8.954, 2.91], [7.928, 1.618, 6.276], [3.298, 8.362, 5.127], [8.227, 3.916, 6.789]], "Ca": [[8.268, 3.494, 3.862], [5.201, 0.847, 8.242], [5.785, 5.49, 4.769], [1.318, 7.212, 3.627], [7.221, 9.327, 6.042], [6.081, 1.062, 3.448], [10.175, 2.409, 9.167], [6.314, 6.701, 8.234]], "O": [[5.762, 2.984, 8.413], [6.563, 7.908, 10.338], [9.628, 7.609, 2.603], [3.478, 4.424, 9.011], [9.767, 1.361, 0.682], [3.289, 8.769, 3.803], [7.893, 2.536, 9.858], [3.022, 10.008, 8.598], [3.836, 4.365, 3.959], [7.256, 6.785, 6.172], [8.711, 9.774, 0.024], [4.743, 10.038, 2.041], [0.546, 8.395, 0.318], [4.024, 2.102, 3.303], [9.797, 4.969, 2.097], [5.392, 9.232, 7.566], [2.719, 0.52, 1.269], [4.186, 3.042, 0.763], [7.96, 8.583, 8.263], [9.809, 1.964, 3.016], [9.458, 4.864, 6.272], [3.633, 2.216, 7.098], [8.762, 2.547, 6.96], [9.756, 7.462, 5.965], [7.274, 4.017, 5.801], [6.579, 0.027, 9.854], [8.191, 1.378, 4.906], [1.922, 6.545, 9.707], [4.652, 5.128, 6.728], [8.432, 5.871, 4.095], [6.251, 4.823, 10.024], [5.738, 9.552, 4.38], [7.788, 1.401, 1.885], [3.18, 8.663, 0.959], [7.469, 6.132, 1.713], [9.977, 6.953, 8.731], [1.077, 5.241, 4.534], [1.725, 5.606, 7.216], [1.062, 3.365, 7.736], [7.915, 4.527, 8.095], [10.294, 9.891, 2.346], [9.633, 9.963, 6.86], [1.777, 3.323, 2.298], [0.857, 0.289, 9.585], [3.159, 9.219, 6.154], [6.947, 0.936, 6.838], [1.245, 0.515, 7.24], [1.869, 6.066, 1.824], [0.987, 8.782, 8.255], [8.661, 9.452, 3.883], [4.425, 6.137, 0.613], [5.425, 7.482, 2.727], [3.306, 7.012, 5.275], [5.988, 3.449, 3.494], [0.801, 4.151, 10.25], [1.519, 2.991, 5.334], [0.424, 0.341, 5.075], [3.802, 7.372, 8.043]], "Si": [[0.714, 7.62, 9.46], [3.827, 8.933, 7.645], [4.865, 8.897, 3.228], [8.71, 6.272, 5.684], [7.015, 3.684, 9.143], [7.428, 9.126, 9.703], [8.824, 6.18, 2.515]]}}, "structure_relaxed_by_dft": {"cubic_cell_side_angstrom": 10.512, "positions_angstrom": {"Al": [[4.383, 3.677, 7.638], [2.844, 6.978, 0.694], [0.746, 4.504, 6.169], [9.566, 0.52, 4.036], [0.89, 4.624, 1.408], [5.991, 6.877, 1.152], [2.104, 3.927, 3.954], [10.51, 10.076, 0.504], [1.959, 2.111, 6.773], [7.858, 0.97, 0.151], [3.088, 2.168, 1.775], [4.54, 4.477, 10.458], [3.295, 6.222, 6.845], [9.682, 8.305, 7.564], [1.72, 4.778, 8.877]], "B": [[9.183, 1.637, 1.89], [3.48, 9.921, 1.349], [4.637, 3.322, 3.563], [1.542, 10.154, 8.553], [0.218, 0.045, 6.358], [9.444, 8.95, 2.908], [7.938, 1.618, 6.275], [3.306, 8.37, 5.13], [8.24, 3.918, 6.785]], "Ca": [[8.263, 3.496, 3.854], [5.209, 0.85, 8.215], [5.787, 5.487, 4.772], [1.337, 7.205, 3.634], [7.226, 9.322, 6.038], [6.082, 1.063, 3.467], [10.182, 2.4, 9.162], [6.31, 6.7, 8.227]], "O": [[5.772, 2.987, 8.409], [6.545, 7.915, 10.336], [9.628, 7.606, 2.6], [3.482, 4.413, 9.008], [9.764, 1.362, 0.679], [3.287, 8.777, 3.801], [7.9, 2.548, 9.864], [3.021, 10.005, 8.603], [3.83, 4.365, 3.973], [7.256, 6.785, 6.17], [8.702, 9.774, 0.036], [4.747, 10.038, 2.036], [0.534, 8.397, 0.318], [4.022, 2.095, 3.31], [9.796, 4.961, 2.097], [5.403, 9.222, 7.577], [2.709, 0.52, 1.272], [4.175, 3.051, 0.78], [7.961, 8.584, 8.265], [9.82, 1.981, 3.015], [9.456, 4.861, 6.265], [3.64, 2.221, 7.08], [8.777, 2.545, 6.96], [9.761, 7.464, 5.96], [7.277, 4.008, 5.795], [6.581, 0.042, 9.839], [8.206, 1.379, 4.902], [1.917, 6.537, 9.707], [4.661, 5.134, 6.736], [8.428, 5.872, 4.089], [6.247, 4.828, 10.023], [5.729, 9.549, 4.39], [7.789, 1.417, 1.894], [3.181, 8.657, 0.952], [7.466, 6.135, 1.704], [9.964, 6.948, 8.731], [1.078, 5.246, 4.54], [1.725, 5.602, 7.214], [1.069, 3.362, 7.733], [7.918, 4.533, 8.09], [10.279, 9.903, 2.354], [9.627, 9.963, 6.863], [1.77, 3.321, 2.309], [0.85, 0.288, 9.587], [3.173, 9.223, 6.162], [6.955, 0.93, 6.832], [1.243, 0.515, 7.243], [1.868, 6.06, 1.823], [0.977, 8.776, 8.251], [8.643, 9.446, 3.883], [4.421, 6.134, 0.614], [5.42, 7.481, 2.721], [3.315, 7.016, 5.277], [5.988, 3.45, 3.507], [0.806, 4.142, 10.248], [1.515, 2.987, 5.331], [0.429, 0.318, 5.065], [3.797, 7.365, 8.046]], "Si": [[0.707, 7.612, 9.461], [3.834, 8.929, 7.656], [4.862, 8.898, 3.226], [8.713, 6.274, 5.676], [7.022, 3.693, 9.145], [7.42, 9.13, 9.702], [8.823, 6.178, 2.507]]}}, "run_times": ["melt and quench on the learned potential PET-MAD-S 1.6 (with VASP's single points, to correct its pressure), 6 runs (97 to 100 atoms): 5,934 to 7,610 s each on 4 vCPUs (AMD EPYC).", "r²SCAN+rVV10 relaxation in VASP, 6 runs (97 to 100 atoms): 254 to 768 s each on 16 vCPUs (AMD EPYC).", "r²SCAN response to a field in VASP, 4 runs (97 to 100 atoms): 621 to 1,123 s each on 16 vCPUs (AMD EPYC, Intel Xeon).", "r²SCAN+rVV10 force constants in VASP, 4 runs (97 to 100 atoms): 393 to 502 s each on 16 vCPUs (AMD EPYC, Intel Xeon).", "r²SCAN+rVV10 elastic constants in VASP, 5 runs (97 to 100 atoms): 526 to 693 s each on 16 vCPUs (AMD EPYC).", "HSE06 levels in VASP, 4 runs (97 to 100 atoms): 110 to 149 s each on 16 vCPUs (AMD EPYC).", "r²SCAN optical spectrum in VASP, 4 runs (97 to 100 atoms): 405 to 576 s each on 16 vCPUs (AMD EPYC, Intel Xeon).", "r²SCAN+rVV10 elastic constants in VASP, with no result: 554 s on 16 vCPUs (AMD EPYC)."]}